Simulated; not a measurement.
{"formula": "Ag2Au", "space_group": "C2/m", "property": "orbital make-up of the electronic states", "method": {"name": "r²SCAN, with Löwdin's projections of the states", "program": "our DFT code", "known_error": "In our tests on 61 crystals, our DFT code and VASP agreed within 0.05 eV on a centre and 1 point on a share nine times in ten, but another choice of orbitals often changes a share by 10 to 60% of itself, and typically moves a centre by 0.1 eV, or by 0.3 for an early metal's d and 0.7 for a metal's p."}, "notes": ["Our DFT code projects the states on free atoms' orbitals, made orthogonal by Löwdin's method, and our own script averages over energy, so counts and shares are approximate.", "A shell's centre is the mean energy of the middle 80% of its filled states, over all its element's atoms, and its marks are the means around their 10% and 90% points. Its count includes its share of the bonds, so a formally empty shell has one too.", "Energies are from the Fermi level, and states are counted down to −12 eV. A shell may have gaps between its marks, so its centre is a mean and needn't be a level. Weight in a distant band can pull a mark far out, and the centre too.", "Densities of states are of both spins, and are converged to about 5%, except beside narrow peaks and in dips. Those at the Fermi level are averaged over about 0.1 eV, so beside a steep edge they take in its tail.", "These states are calculated without spin–orbit coupling, which would split Au 5d."], "caution": "Some of these results are doubtful; see the notes after them.", "values": {"filled_shells": {"Ag 4d": {"electrons_per_atom": 9.9, "centre_eV": -4.68, "lower_mark_eV": -6.2, "upper_mark_eV": -3.1}, "Au 5d": {"electrons_per_atom": 9.8, "centre_eV": -4.29, "lower_mark_eV": -6.2, "upper_mark_eV": -2.7}}, "states_at_the_fermi_level_per_eV_per_atom": 0.26, "mean_states_per_eV_per_atom_in_ranges_from_the_fermi_level": {"−1.5 to 0 eV": 0.24, "−0.3 to 0 eV": 0.25, "0 to 0.3 eV": 0.26, "0 to 1.5 eV": 0.25}, "shares_at_the_fermi_level_percent": {"Ag 4d": 10, "Au 5d": 9, "the rest": 81}, "states_at_the_fermi_level_per_eV_per_atom_of_its_element": {"Ag 4d": 0.038, "Au 5d": 0.072}}, "structure": {"cell": {"a": 10.831, "b": 2.881, "c": 6.95, "beta": 105.74}, "sites": [["Ag", "4i", 0.0274, 0, 0.3063], ["Ag", "4i", 0.363, 0, 0.9742], ["Au", "4i", 0.3041, 0, 0.357]], "relaxed_in": "r²SCAN", "starting_structure": "a calculated one from the Alexandria database"}, "ground_state": {"method": "r²SCAN", "program": "our DFT code", "energy_above_hull_meV_per_atom": 19, "magnetic_order": "none"}, "notes_on_the_results": {"notes": ["Within 1.5 eV of the Fermi level the density of states, per eV and atom and averaged over about 0.1 eV, is highest (0.27) at +0.55 eV. Within 1.5 eV of the Fermi level it is lowest (0.23) at the lower end of that range.", "The rest of the states lies in shells that aren't named, such as most elements' outer s, or in no orbital, as between the atoms. At the Fermi level it is so large that the named shells are a poor description. Most metals' empty p shells aren't projected on, so their neighbours' counts and shares take in part of that weight.", "The remaining notes are on the crystal's structure and ground state.", "Another structure of this formula, one from Alexandria in space group Immm, lies 18 meV per atom below the crystal."]}, "run_times": {"this_property": ["Our DFT code, r²SCAN single point with density of states (6 atoms, 1,014 k-points, 5,760-point k-mesh for the density of states): 22 s on 16 vCPUs (AMD EPYC)."]}}